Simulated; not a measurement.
{"formula": "Li10PbSi2O10", "space_group": "C2/m", "property": "spin–orbit splittings at the band edges", "method": {"name": "r²SCAN with spin–orbit coupling", "program": "dft", "known_error": "In our tests on 11 semiconductors with no atom heavier than tellurium, r²SCAN's split-off energies were typically 5% under the measured ones (in Carrier and Wei, arXiv:cond-mat/0403409), while its gaps are usually too narrow, and its spin splittings have had only one test against measurement (Sakano et al., arXiv:1205.3005)."}, "notes": ["The bands, and so the gap, were made self-consistent with spin–orbit coupling, with no atom moved.", "The crystal has an inversion, which with time reversal keeps every level twofold, so no band's spins are split.", "Coordinates of k are in the reciprocal axes of the conventional cell.", "The remaining notes are on the crystal's structure and ground state.", "The gap in r²SCAN is typically 20 to 30% too narrow, by our tests.", "With spin–orbit coupling a gap in r²SCAN is usually too narrow, so it needn't be nearer the real one than the gap without."], "structure": {"cell": {"a": 29.727, "b": 6.039, "c": 5.116, "beta": 99.46}, "sites": [["Li", "4i", 0.0078, 0, 0.7602], ["Li", "4i", 0.1761, 0, 0.4298], ["Li", "4i", 0.2298, 0, 0.1358], ["Li", "4i", 0.368, 0, 0.5137], ["Li", "8j", 0.0641, 0.214, 0.2298], ["Li", "8j", 0.1318, 0.2801, 0.0376], ["Li", "8j", 0.1949, 0.2586, 0.793], ["Pb", "4i", 0.461, 0, 0.2118], ["Si", "4i", 0.1005, 0, 0.6956], ["Si", "4i", 0.2807, 0, 0.6882], ["O", "4g", 0, 0.2501, 0], ["O", "4i", 0.0506, 0, 0.5031], ["O", "4i", 0.0946, 0, 0.01], ["O", "4i", 0.2277, 0, 0.739], ["O", "4i", 0.2856, 0, 0.3762], ["O", "4i", 0.4082, 0, 0.8566], ["O", "8j", 0.1298, 0.2186, 0.6437], ["O", "8j", 0.1937, 0.2741, 0.1756]], "relaxed_in": "r²SCAN", "starting_structure": "a calculated one from the Materials Project"}, "values": {"r²SCAN_gap_without_the_coupling_eV": 3.43, "r²SCAN_gap_with_the_coupling_eV": 3.28, "valence_top_at": "zone-boundary point k = (0.5, 0.5, 0)", "conduction_bottom_at": "zone-boundary point k = (0.5, 0.5, 0)", "valence_spin_splitting_meV": 0, "valence_spin_splitting_coefficient_α_eV_Å": 0, "conduction_spin_splitting_meV": 0, "conduction_spin_splitting_coefficient_α_eV_Å": 0}, "ground_state": {"method": "r²SCAN", "program": "dft", "energy_above_hull_meV_per_atom": 2, "magnetic_order": "none"}, "notes_on_the_results": {"notes": ["Without the coupling, neither edge is a threefold level that lies clear of the other bands, so no split-off energy is given."]}, "run_times": {"this_property": ["r²SCAN+SOC single point with band energies (46 atoms, 25 k-points, with a search for the band edges over many further k-points): 28 s on 16 vCPUs (AMD EPYC)."]}}